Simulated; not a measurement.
{"formula": "In3(PO4)2", "space_group": "I-43d", "property": "point defect", "of": {"defect": "O vacancy", "site": ["O", "48e", 0.0376, 0.3812, 0.1263]}, "method": {"name": "HSE06 supercell at one k-point, with the atoms held where r²SCAN left them after a search in PBEsol, and corrected for its size", "program": "VASP 6.6.1, with our DFT code for the band gap and the permittivities, and pydefect 0.10.1 for the correction", "known_error": "Seven anion vacancies' levels were 0.5 eV from measured ones on average."}, "notes": ["The remaining notes are on the crystal's structure and ground state.", "The gap in r²SCAN is typically 20 to 30% too narrow, by our tests."], "caution": "Some of these results are doubtful; see the notes after them.", "values": {"host_band_gap_eV": 4.48, "stable_charges": null, "transition_levels": [{"charges": "+2/0", "above_valence_band_eV": null, "below_conduction_band_eV": null}, {"charges": "0/-2", "above_valence_band_eV": null, "below_conduction_band_eV": null}]}, "structure": {"cell": {"a": 11.165}, "sites": [["In", "24d", 0.2558, 0, 0.25], ["P", "16c", 0.0452, 0.0452, 0.0452], ["O", "16c", 0.214, 0.214, 0.214], ["O", "48e", 0.0376, 0.3812, 0.1263]], "relaxed_in": "r²SCAN", "starting_structure": "a measured one from the Crystallography Open Database"}, "ground_state": {"method": "r²SCAN", "program": "our DFT code", "energy_above_hull_meV_per_atom": 0, "magnetic_order": "none"}, "notes_on_the_results": {"notes": ["From another starting structure this defect rearranged the whole cell, so a lower form exists, its energies are upper limits, and its levels may be wrong.", "Charges from +2 to −2 were calculated, in a supercell of 52 atoms whose images lie 9.7 Å apart. There, at one mean-value k-point, away from Γ, VASP relaxed ten defect structures with PBEsol, and then, with r²SCAN, the best at each charge that the defect held. A relaxation stops, often at its first step in the second functional, once it is predicted to gain under 4 meV more in the first or 8 meV in the second, and that gain is counted. One that runs out of steps may have up to 50 meV left. The size correction (after Kumagai and Oba) uses a static permittivity of 24. Of two sites it is on the one that is lowest at a charge of 0, by 0.59 eV in PBEsol. Its other charges were started only there, and on another site its levels may differ.", "VASP then ran HSE06 on five of the defect's structures and on the perfect cell, with the atoms held. Those are the states that were stable in r²SCAN or might become so, and the hybrid hasn't tested any other charge. The valence-band top is the perfect cell's highest level, moved by r²SCAN's step from its k-point to the true top, and the gap of 4.5 eV is HSE06's by our DFT code.", "The study in r²SCAN has these doubts. At a charge of +2, but for the move of the valence-band top to HSE06's, holes are bound hardly more deeply than in the perfect crystal, if at all, and may lie on the host. So that charge isn't counted. At a charge of −2, but for the move of the conduction-band bottom to HSE06's, electrons are bound hardly more deeply than in the perfect crystal, if at all, and may lie on the host. So that charge isn't counted. At a charge of +2, the P that has lost its O may regain a fourth bond by sharing an anion from nearby. Two thirds of such vacancies relaxed to that form in our runs, but no starting structure had it, and this one may have missed it. Of eight that missed it and were repeated in a larger supercell, two reached it there, in zircon-type YVO₄ and ScVO₄, and their energies fell by 1.7 and 1.0 eV. So here the energy at +2 may be too high, and a level too low or missing. Whether a charge more positive than 0 is stable isn't known, since that turns on an energy that this method can't give. Whether a charge more negative than 0 is stable isn't known, since that turns on an energy that this method can't give. The hybrid ran only on its structures, so a level beside a charge of +2 and −2 isn't settled here either.", "As the Fermi level rises through the gap, the defect's charge seems to go from +2 to 0, then −2. (+2/0) isn't settled, and came out 1.34 eV above the valence-band top and 3.14 eV below the conduction-band bottom. It takes more than one electron at once (negative U), and there the charge +1 lies 0.20 eV higher. (0/−2) isn't settled, and came out 3.70 eV above the valence-band top and 0.78 eV below the conduction-band bottom. It takes more than one electron at once, but there the charge −1 lies 0.09 eV higher, so near that a negative U isn't shown.", "Counting from the valence-band top, the study from r²SCAN's energies, in the same gap, has (+2/0) at 1.32 eV; (0/−2) at 3.64 eV. Not all of that study's levels are settled.", "At a charge of 0, its nearest P (at first 1.53 Å away) moves about 0.2 Å inwards. At a charge of −2, its nearest P (at first 1.53 Å away) moves about 0.2 Å inwards. At a charge of +2, its nearest P (at first 1.53 Å away) moves about 0.35 Å outwards.", "HSE06 often makes so wide a gap too narrow, by a few tenths of an eV or, in the widest, by over 2 eV, so levels may lie further from one edge or both than is given, and one just inside the true gap may be missed."]}, "run_times": {"this_property": ["Our DFT code, r²SCAN single point (52 atoms, 3×3×3 k-mesh): 27 s on 4 vCPUs (AMD EPYC).", "Our DFT code, HSE06 single point with band energies (52 atoms, 2×2×2 k-mesh, bands at 1 k-point): 2.1 min on 16 vCPUs (AMD EPYC).", "Our DFT code, r²SCAN single point with band energies (52 atoms, 3×3×3 k-mesh, bands at 4 k-points): 16 s on 16 vCPUs (AMD EPYC).", "Our DFT code, r²SCAN DFPT Γ-point phonons, permittivity and Born charges with their ground state (52 atoms, 3×3×3 k-mesh, further k-points of its own for the field's response): 2.8 min on 16 vCPUs (AMD EPYC).", "pydefect, finite-size charge corrections, 16 runs: 2 to 4 s each on 4 vCPUs (AMD EPYC), summing to 41 s.", "Its runs, timed or not, include those on the perfect crystal, and the semilocal search for the defect's structures."]}}